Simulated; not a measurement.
{"formula": "TiSnO4", "space_group": "I4_1md", "property": "surface energy and band edges", "of": {"face": "(1 0 0)", "termination": "O, with TiSnO2 at 1.29 Å beneath it as cut"}, "method": {"name": "r²SCAN on a slab, with HSE06 for the band edges that are marked so", "program": "dft", "known_error": "In our tests on ten faces, ionisation energies were on average 0.4 eV off in HSE06 and 0.8 in r²SCAN, and up to 1.1 and 1.7 too low (MgO), and seven faces' affinities 0.3 and 0.4 eV off on average, and up to 0.9 and 1.2; the surface energy is untested."}, "notes": ["The band edges are the crystal's own, and leave out the face's states in the gap.", "The cut breaks 4.9 Sn–O (2.03 Å) and 4.9 Ti–O (2.01 Å) bonds per nm², for the two new faces together.", "The slab is bare and stoichiometric. A learned potential (PET-OMat) chose its cut and starting positions, from which r²SCAN relaxed it, with its middle held. A reconstruction may have been missed.", "The values leave out spin–orbit coupling.", "The remaining notes are on the crystal's structure and ground state.", "The gap in r²SCAN is typically 20 to 30% too narrow, by our tests."], "caution": "Some of these results are doubtful; see the notes after them.", "values": {"surface_energy_J_per_m2": 0.94, "ionisation_energy_eV": 7.68, "electron_affinity_eV": 5.48, "ionisation_energy_hse06_eV": 8.49, "electron_affinity_hse06_eV": 5.06, "gap_at_face_eV": 1.91, "empty_surface_states_below_conduction_bottom_eV": 0.28, "tensile_surface_stress_averaged_over_directions_N_per_m": 1.0, "outer_atoms_move_out_from_slab_middle_A": {"O": {"least": -0.02, "greatest": 0.09}}}, "structure": {"cell": {"a": 6.618, "c": 6.177}, "sites": [["Ti", "4a", 0, 0, 0], ["Sn", "4a", 0, 0, 0.4978], ["O", "8b", 0, 0.1932, 0.7589], ["O", "8b", 0, 0.1965, 0.2363]], "relaxed_in": "r²SCAN", "starting_structure": "a calculated one from the Alexandria database", "slab": {"atoms": 72, "thickness_A": 19.9, "surface_cell": {"a": 6.18, "b": 6.62, "gamma": 90.0}}}, "ground_state": {"method": "r²SCAN", "program": "dft", "energy_above_hull_meV_per_atom": 49, "magnetic_order": "none"}, "notes_on_the_results": {"notes": ["The surface energy isn't converged with thickness: a thinner slab gives 0.83 J/m².", "The surface stress isn't converged with thickness: a thinner slab gives 1.7 N/m.", "The remaining notes are on the crystal's structure and ground state.", "Another structure of this formula, one from the Materials Project in space group Cmmm, lies 24 meV per atom below the crystal."]}, "run_times": {"this_property": ["The learned potential PET-OMat, first guess at the structure, which DFT may not use (12 atoms): 11 s on 4 vCPUs (Intel Xeon).", "The learned potential PET-OMat, screening and relaxations of candidate slabs, 2 runs (at most 128 atoms): 58 s (1 face) and 5.8 min (13 faces) on 16 vCPUs.", "r²SCAN relaxation in a fixed cell, 4 runs (9 k-points, cell with vacuum): from 23 s (36 atoms, 7 steps) to 47 s (60 atoms, 7 steps) on 16 vCPUs (AMD EPYC), summing to 2.4 min.", "r²SCAN single point, 3 runs (16 k-points, cell with vacuum): from 26 s (48 atoms) to 41 s (72 atoms) on 16 vCPUs (AMD EPYC), summing to 1.7 min.", "r²SCAN single point, 5 runs: from 11 s (12 atoms, 128 k-points) to 63 s (36 atoms, 16 k-points, cell with vacuum) on 4 vCPUs (AMD EPYC), summing to 2.6 min.", "r²SCAN single point with band energies, 2 runs (16 k-points, cell with vacuum): 69 s (72 atoms, bands at 16 k-points) and 82 s (60 atoms, bands at 38 k-points) on 16 vCPUs (AMD EPYC).", "r²SCAN single point with band energies (12 atoms, 4×4×4 k-mesh, bands at 1 k-point): 7 s on 4 vCPUs (AMD EPYC).", "HSE06 single point (12 atoms, 4×4×4 k-mesh): 13 s on 16 vCPUs (AMD EPYC).", "HSE06 single point, 2 runs (cell with vacuum): 4.2 min (48 atoms, 4 k-points) and 5.9 min (36 atoms, 9 k-points) on 16 vCPUs (AMD EPYC).", "Together these used 6.5 vCPU-hours.", "These runs were for 2 cuts of its faces together."]}}